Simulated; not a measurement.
{"formula": "AgAlTeS", "space_group": "I2_12_12_1", "property": "Raman spectrum", "method": {"name": "harmonic modes at Γ, from force constants by displacements in r²SCAN+rVV10, and Born charges and Raman tensors by perturbation theory in r²SCAN, with Placzek's formula for a powder's areas at 532 nm and 300 K, off resonance", "program": "The DFT code, with our own scripts for the modes, their symmetries and their areas", "known_error": "In our tests on 40 insulators, half of 110 measured Raman lines were met within 1.4%, and nine in ten within 7%; the line of largest area was the one that is measured strongest in 8 of 10 crystals (whose spectra we took from memory), and no efficiency was set against a measured one."}, "notes": ["Strongest means of largest area. Widths aren't calculated, and a narrow line may stand taller.", "A mode whose frequency is imaginary or zero has no Raman strength.", "Only a few kinds of bond are examined in naming a mode's motion, so it may also stretch others.", "A negative frequency is an imaginary one.", "Stability away from Γ wasn't calculated.", "The values leave out spin–orbit coupling.", "The remaining notes are on the crystal's structure and ground state.", "r²SCAN+rVV10 puts Cu's and Ag's filled d levels too high, so such a compound's gap is typically 0.6 to 1.1 eV too narrow, and can close."], "caution": "Some of these results are doubtful; see the notes after them.", "structure": {"cell": {"a": 5.844, "b": 6.264, "c": 11.018}, "sites": [["Ag", "4c", 0, 0.25, 0.0933], ["Al", "4c", 0, 0.25, 0.6125], ["Te", "4a", 0.2596, 0, 0.25], ["S", "4b", 0.25, 0.5547, 0]], "relaxed_in": "r²SCAN+rVV10", "starting_structure": "a calculated one from the Open Quantum Materials Database"}, "values": {"lines_allowed_by_symmetry": 21, "strongest_line_cm-1": 255, "strongest_line_percent_of_area": 36, "strongest_line_efficiency_1e-9_per_cm_per_sr": 970, "total_efficiency_1e-9_per_cm_per_sr": 2700, "lines": [{"frequency_cm-1": -12, "symmetry": "B2", "area_percent_of_strongest": null, "kinetic_energy_and_motion": "Ag 74%, Te 18%"}, {"frequency_cm-1": 36, "symmetry": "B3", "area_percent_of_strongest": null, "kinetic_energy_and_motion": "Ag 74%, Te 16%"}, {"frequency_cm-1": 54, "symmetry": "A", "area_percent_of_strongest": 79, "kinetic_energy_and_motion": "Ag 83%"}, {"frequency_cm-1": 60, "symmetry": "B1", "area_percent_of_strongest": 13, "kinetic_energy_and_motion": "Ag 42%, Te 36%"}, {"frequency_cm-1": 81, "symmetry": "B2", "area_percent_of_strongest": "<1", "kinetic_energy_and_motion": "Te 53%, Ag 38%"}, {"frequency_cm-1": 94, "symmetry": "B3", "area_percent_of_strongest": 8, "kinetic_energy_and_motion": "Ag 65%"}, {"frequency_cm-1": 135, "symmetry": "B2", "area_percent_of_strongest": 7, "kinetic_energy_and_motion": "Te 62%, Ag 37%"}, {"frequency_cm-1": 135, "symmetry": "A", "area_percent_of_strongest": 24, "kinetic_energy_and_motion": "Te 82%, Ag 16%"}, {"frequency_cm-1": 136, "symmetry": "B1", "area_percent_of_strongest": 9, "kinetic_energy_and_motion": "Te 78%, Ag 20%"}, {"frequency_cm-1": 145, "symmetry": "B3", "area_percent_of_strongest": "<1", "kinetic_energy_and_motion": "Al 34%, S 30%, Te 24%"}, {"frequency_cm-1": 178, "symmetry": "B2", "area_percent_of_strongest": 8, "kinetic_energy_and_motion": "S 52%, Al 24%"}, {"frequency_cm-1": 192, "symmetry": "B3", "area_percent_of_strongest": 9, "kinetic_energy_and_motion": "S 85%"}, {"frequency_cm-1": 200, "symmetry": "B1", "area_percent_of_strongest": 12, "kinetic_energy_and_motion": "S 88%"}, {"frequency_cm-1": 238, "symmetry": "B1", "area_percent_of_strongest": "<1", "kinetic_energy_and_motion": "Al 37%, S 33%, Te 30%"}, {"frequency_cm-1": 255, "symmetry": "A", "area_percent_of_strongest": 100, "kinetic_energy_and_motion": "S 76%, Al 21%"}, {"frequency_cm-1": 320, "symmetry": "B2", "area_percent_of_strongest": "<1", "kinetic_energy_and_motion": "Al 85%, Te 15%"}, {"frequency_cm-1": 337, "symmetry": "B3", "area_percent_of_strongest": "<1", "kinetic_energy_and_motion": "Al 92%"}, {"frequency_cm-1": 368, "symmetry": "A", "area_percent_of_strongest": 8, "kinetic_energy_and_motion": "Al 75%, S 23%; stretches Al–S"}, {"frequency_cm-1": 394, "symmetry": "B1", "area_percent_of_strongest": "<1", "kinetic_energy_and_motion": "S 61%, Al 38%; stretches Al–S"}, {"frequency_cm-1": 414, "symmetry": "B2", "area_percent_of_strongest": "<1", "kinetic_energy_and_motion": "Al 70%, S 30%; stretches Al–S"}, {"frequency_cm-1": 422, "symmetry": "B3", "area_percent_of_strongest": "<1", "kinetic_energy_and_motion": "Al 50%, S 50%; stretches Al–S"}], "optical_modes_by_where_symmetry_allows_them": {"Raman": "4A", "Raman and infrared": "5B1 + 6B2 + 6B3"}, "mean_electronic_permittivity": 6.53}, "ground_state": {"method": "r²SCAN+rVV10", "program": "dft", "energy_above_hull_meV_per_atom": 66, "magnetic_order": "none"}, "notes_on_the_results": {"notes": ["Its lines under 50 cm⁻¹ aren't counted among the strongest, in the shares or in the efficiencies. They lie close to the laser's own line, and their areas go nearly as the inverse square of an unsure frequency. As calculated, and in percent of the strongest line above 50 cm⁻¹, the area is 38 at 36 cm⁻¹.", "The line at 54 cm⁻¹ is 79% as strong as the strongest, so the calculation's error could make them change places.", "In the vibration at 255 cm⁻¹, with the largest move of an atom taken as 0.1 Å, the first-order changes of length include +0.02 Å for Al–S (2.27 Å long), +0.04 Å for Al–Te (2.59 Å long) and −0.08 Å for Ag–S (2.61 Å long).", "With a least direct gap of only 1.66 eV in r²SCAN+rVV10, the Raman strengths are rough, and in our test a gap of 1.2 eV gave ZnO the wrong strongest line. They grow fast as a gap narrows, so any error in the gap shows in them, and a laser of 2.33 eV that is near the real gap, or above it, gives other strengths, by resonance.", "The lowest frequency is too near zero to tell whether the crystal would distort, since for such a vibration a real one under 20 cm⁻¹ can't be told from an imaginary one.", "Polar modes are given at their transverse frequencies, with only the Raman area that is scattered within about 15 cm⁻¹ of those. Their longitudinal and oblique waves scatter at other frequencies, up to 455 cm⁻¹, and are left out of the lines, the total and the shares."]}, "run_times": {"this_property": ["r²SCAN+rVV10 finite-difference Γ-point phonons with their ground state (8 atoms, 75 k-points): 42 s on 16 vCPUs (AMD EPYC).", "r²SCAN DFPT permittivity and Born charges with their ground state (8 atoms, 75 k-points, further k-points of its own for the field's response): 28 s on 16 vCPUs (AMD EPYC).", "r²SCAN DFPT Raman tensors and χ⁽²⁾ with their ground state (8 atoms, 4×4×4 k-mesh, 7×7×7 k-mesh for the density and further k-points of its own for the field's response): 3.6 min on 16 vCPUs (AMD EPYC).", "Together these used 77 vCPU-minutes."]}}